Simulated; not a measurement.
{"formula": "NaGa(CO3)2", "space_group": "R-3", "property": "refractive index and optical absorption", "method": {"name": "r²SCAN by independent particles, moved to HSE06's gap, without excitons, local fields, phonons or spin–orbit coupling", "program": "dft", "known_error": "In our tests on 54 crystals with direct gaps over 1.2 eV, it missed the refractive index measured below the gap by 3% on average, while Abbe numbers were about a quarter too high, and absorption near the edge was often only half the measured."}, "notes": ["Local fields, which are strong in a molecule or a molecular ion, would lower the index most along its bonds, and can halve the birefringence, though they hardly changed a carbonate's.", "Coordinates of k are in the reciprocal axes of the conventional cell.", "The remaining notes are on the crystal's structure and ground state.", "The gap in r²SCAN is typically 20 to 30% too narrow, by our tests."], "values": {"refractive_index_at_long_wavelengths": 1.66, "electronic_permittivity": 2.76, "refractive_index_at_589_nm": 1.68, "refractive_index_at_589_nm_by_polarisation": {"across c": 1.74, "along c": 1.53}, "birefringence_at_long_wavelengths": 0.202, "birefringence_at_589_nm": 0.212, "abbe_number": 60, "onset_of_direct_absorption_at_1_per_μm_eV": 6.77, "onset_above_band_gap_eV": 0.85, "onset_of_direct_absorption_at_10_per_μm_eV": 6.95, "direct_absorption_at_589_nm_per_μm": 0, "efficiency_of_an_ideal_solar_cell_0.5_μm_thick_by_direct_absorption_percent": 0.0}, "structure": {"cell": {"a": 4.681, "c": 15.915}, "sites": [["Na", "3a", 0, 0, 0], ["Ga", "3b", 0, 0, 0.5], ["C", "6c", 0, 0, 0.2368], ["O", "18f", 0.0354, 0.2902, 0.2385]], "relaxed_in": "r²SCAN", "starting_structure": "a calculated one, made by putting other elements into a structure from the Materials Project or the Crystallography Open Database and relaxing it with the learned potential PET-OMat"}, "ground_state": {"method": "r²SCAN", "program": "dft", "energy_above_hull_meV_per_atom": 0, "magnetic_order": "none"}, "notes_on_the_results": {"notes": ["Every transition is moved up by 1.23 eV, which makes the least direct gap 6.77 eV, as in HSE06. The band gap in HSE06 is 5.93 eV, and without phonons nothing is absorbed between the two.", "The transition across r²SCAN's least direct gap, at a point near k = (0.01, 0.02, 1.21), is weak: its Kane energy 2|p|²/m is 0.66 eV, as a mean over polarisations (0.98 across c and 0.02 along c). The first transition at that point whose mean Kane energy is 1 eV or more lies 1.22 eV higher.", "Up to 14 eV, the mean ε₂, smoothed by 0.1 eV, has peaks of 3.9 at 9.1 eV, 1.7 at 10.4 eV and 1.3 at 12.0 eV.", "The onsets share the error of HSE06's gap. In our tests on crystals other than halides to which it gave 4 to 6 eV, HSE06 missed 14 measured band gaps by 0.4 eV on average, nearly always too narrow, and 28 edges of absorption by as much, either way."]}, "run_times": {"this_property": ["HSE06 single point with band energies (10 atoms, 4×4×4 k-mesh, bands at 4 k-points): 9 s on 16 vCPUs (Intel Xeon 6975P-C).", "r²SCAN single point with independent-particle optics (10 atoms, 196 k-points, 60 bands, k·p interpolation between the k-points): 16 s on 4 vCPUs (AMD EPYC).", "r²SCAN single point with independent-particle optics (10 atoms, 196 k-points, 1 k-point for the optics, 19 empty bands): 6 s on 4 vCPUs (AMD EPYC).", "Together these used 3.9 vCPU-minutes."]}}